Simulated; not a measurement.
{"formula": "Lu4Hf3O12", "space_group": "P-1", "property": "point defect", "of": {"defect": "F on O's site", "site": ["O", "2i", 0.3157, 0.0699, 0.941]}, "method": {"name": "r²SCAN supercell at one k-point, searched from several starting structures in PBEsol, corrected for its size, and set against HSE06's band edges", "program": "VASP 6.6.1, with our DFT code for the band edges and the permittivity, and pydefect 0.10.1 for the correction"}, "notes": ["The band edges are HSE06's, by our DFT code, 6.2 eV apart. Aligned by the mean electrostatic potential, HSE06's valence-band top lies 0.82 eV below r²SCAN's, and its conduction-band bottom 0.32 eV above r²SCAN's, whose gap is 5.06 eV with the supercell's settings. These values leave out spin–orbit coupling, which narrows the ground state's gap by 0.15 eV. Unless it is said below, a deep level stays put while those edges move, so its depth changes by that edge's shift.", "Only the nearest neighbours are listed, so longer bonds may be left out.", "The remaining notes are on the crystal's structure and ground state.", "The gap in r²SCAN is typically 20 to 30% too narrow, by our tests.", "With spin–orbit coupling a gap in r²SCAN is usually too narrow, so it needn't be nearer the real one than the gap without."], "caution": "Some of these results are doubtful; see the notes after them.", "structure": {"cell": {"a": 6.237, "b": 6.259, "c": 6.438, "alpha": 99.86, "beta": 98.75, "gamma": 99.48}, "sites": [["Lu", "2i", 0.3063, 0.1349, 0.6112], ["Lu", "2i", 0.3882, 0.6986, 0.8662], ["Hf", "1a", 0, 0, 0], ["Hf", "2i", 0.1509, 0.6039, 0.3291], ["O", "2i", 0.0284, 0.6771, 0.8864], ["O", "2i", 0.0822, 0.9185, 0.3075], ["O", "2i", 0.1721, 0.4267, 0.5736], ["O", "2i", 0.3157, 0.0699, 0.941], ["O", "2i", 0.4142, 0.5812, 0.1787], ["O", "2i", 0.4149, 0.8116, 0.5681]], "relaxed_in": "r²SCAN", "starting_structure": "a guess, made by putting other elements into another crystal's structure, and relaxing or resizing it with learned potentials"}, "values": {"stable_charges": null, "transition_levels": null, "formation_energy_with_fermi_level_at_valence_band_top_eV": null, "formation_energy_with_fermi_level_in_mid_gap_eV": null}, "ground_state": {"method": "r²SCAN", "program": "our DFT code", "energy_above_hull_meV_per_atom": 0, "magnetic_order": "none"}, "notes_on_the_results": {"notes": ["Charges from +1 to −1 were calculated, in a supercell of 76 atoms whose images lie 9.5 Å apart. There, at one mean-value k-point, away from Γ, VASP relaxed 13 defect structures with PBEsol, and then, with r²SCAN, the best at each charge that the defect held. A relaxation stops, often at its first step in the second functional, once it is predicted to gain under 4 meV more in the first or 8 meV in the second, and that gain is counted. One that runs out of steps may have up to 50 meV left. The size correction (after Kumagai and Oba) uses a static permittivity of 16.2 to 19.9 by axis. Of three sites it is on the one that is lowest at a charge of +1, by 0.09 and 0.15 eV in PBEsol. Its other charges were started only there, and on another site its levels may differ. Of the six sites that O has, only three were calculated.", "The defect's levels aren't settled, since at a charge of −1 a run didn't finish or didn't settle.", "The study goes on without counting those runs of the defect, so none of the numbers below is settled. As the Fermi level rises through the gap, the defect's charge goes from +1 to −1. (+1/−1) lies 5.19 eV above the valence-band top and 1.01 eV below the conduction-band bottom. It takes more than one electron at once (negative U), and there the charge 0 lies 0.15 eV higher with its electron self-trapped (and its self-interaction taken out). A missing state could only deepen the donor level.", "At a charge of +1, it has 1 Hf at 2.17 Å, 3 Lu at 2.29 to 2.65 Å and 1 O at 2.61 Å, where O had 1 Hf at 2.05 Å, 3 Lu at 2.20 to 2.42 Å and 1 O at 2.64 Å. At a charge of −1, it has 1 Hf at 2.16 Å and 3 Lu at 2.24 to 2.63 Å, where O had 1 Hf at 2.05 Å and 3 Lu at 2.20 to 2.42 Å.", "Formation energy, not settled: −1.00 eV with the Fermi level in mid-gap (−4.10 eV at the valence-band top and 0.09 eV at the conduction-band bottom), under the conditions of growth that favour the defect most, with chemical potentials, counted from the elements at 0 K, of −5.53 eV for F and −5.67 eV for O, in equilibrium with solid HfO₂ from the Materials Project, solid Hf₆O (structure by analogy) and solid LuOF from the Materials Project. Where the energy is below zero, the defect would form until it had moved the Fermi level.", "At a charge of 0 the defect can capture a hole from the valence-band top, which frees 5.35 eV. Its luminescence isn't settled, since its levels aren't, so these numbers are only for information. The atoms then move, by 3.8 amu^½ Å in mass-weighted distance, and give 1.27 eV to phonons, so the emission peaks at 4.08 eV. Of that relaxation, 0.26 eV is the correction for the cell's size, mostly for the ions' polarisation beyond it. The motion and its forces are only those within the cell. By the forces that set off that motion, the phonons' mean energy is 52 meV, and so the Huang–Rhys factor is 24. That makes the band 0.60 eV wide at half its height in the cold, and 0.69 eV at 300 K. The two states' parabolas cross 3.3 eV up, which is the classical barrier to capture without light. Any error in HSE06's gap passes into these energies. This capture is at the level (+1/0), 5.35 eV above the valence-band top and 0.85 eV below the conduction-band bottom. That isn't among the levels above, since the state at a charge of 0 misses being stable by 0.15 eV where it comes nearest. In that state the electron traps itself. 51% of its orbital is on one Hf, with 6% on another Hf nearby. The first Hf's 5 bonds to O, of 1.95 to 2.13 Å, lengthen by between 0.00 and 0.11 Å, and its bond to F, of 2.17 Å, lengthens by 0.04 Å.", "At a charge of −1 at least one starting structure didn't settle, or rearranged the whole cell, and is left out."], "on_the_method": {"known_error": "Twenty donors' levels were 0.15 eV from measured ones on average, but the seven deeper than 0.1 eV were 0.4 off and the worst 1.4; formation energies were 0.5 eV off for Schottky and Frenkel pairs, nearly all in halides, and a like calculation of neutral oxygen vacancies was 0.8 eV off."}}, "run_times": {"this_property": ["Our DFT code, r²SCAN single point (19 atoms, 48 k-points): 23 s on 4 vCPUs (AMD EPYC).", "Our DFT code, HSE06 single point with band energies (19 atoms, 3×3×3 k-mesh, bands at 6 k-points): 2.7 min on 16 vCPUs (AMD EPYC).", "Our DFT code, r²SCAN single point with band energies (19 atoms, 100 k-points, bands at 4 k-points): 15 s on 16 vCPUs (AMD EPYC).", "Our DFT code, r²SCAN DFPT Γ-point phonons, permittivity and Born charges with their ground state (19 atoms, 48 k-points, further k-points of its own for the field's response): 81 s on 16 vCPUs (AMD EPYC).", "pydefect, finite-size charge corrections, 19 runs: 2 to 6 s each on 4 vCPUs, summing to 55 s.", "Its runs, timed or not, include those on the perfect crystal, and any on an element, but not those behind its hull of competing phases."]}}